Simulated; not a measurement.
{"material": "amorphous Si₈₃Zr₉Al₈ oxide", "nominal_atomic_percent": {"Al": 2.7, "O": 66.22, "Si": 28.04, "Zr": 3.04}, "how_its_cells_were_made": "The learned potential PET-MAD-S 1.6 cooled 6 melts of about 99 atoms (starting temperature 4100 to 4500 K) at 91 to 99 K/ps, with its pressure corrected to DFT's, to 45% of their starting temperature, and then to 300 K in a few ps. VASP, in r²SCAN+rVV10 without spin, then relaxed each glass's atoms and volume at 0 K. Springs kept the hot anions from pairing. So fast a quench leaves more disorder than a real glass has, and the composition may really crystallise or unmix.", "cell": "Number 3 of 6. One cell's values scatter about the glass's.", "atoms_in_the_cell": {"Al": 2, "O": 65, "Si": 28, "Zr": 3}, "structure": {"method": "A learned potential's quench, last relaxed in r²SCAN+rVV10 by our DFT code.", "cubic_cell_side_angstrom": 11.751, "positions_angstrom": {"Al": [[0.55, 2.67, 1.83], [2.48, 4.92, 10.13]], "O": [[4.52, 10.86, 9.04], [2.01, 10.92, 5.05], [5.0, 9.66, 3.5], [0.5, 2.59, 7.66], [2.08, 2.53, 0.99], [9.62, 4.34, 2.67], [5.02, 2.52, 7.82], [9.94, 11.28, 1.9], [3.67, 3.86, 11.02], [0.49, 10.36, 2.88], [10.19, 7.78, 5.67], [9.34, 6.86, 2.74], [6.08, 4.75, 11.58], [3.24, 5.0, 1.52], [10.28, 4.38, 9.56], [3.59, 7.19, 0.04], [0.37, 1.03, 9.9], [9.83, 5.68, 7.36], [7.55, 3.01, 8.35], [6.94, 7.99, 2.91], [2.38, 10.42, 7.66], [5.93, 9.28, 0.92], [6.71, 9.66, 7.97], [4.39, 10.3, 5.99], [9.44, 9.48, 3.77], [11.24, 10.21, 9.99], [0.91, 4.07, 2.78], [1.06, 5.25, 7.48], [1.48, 8.44, 4.3], [3.61, 6.04, 9.47], [8.74, 9.82, 6.28], [1.32, 6.79, 1.35], [6.77, 10.59, 10.38], [3.9, 7.84, 5.14], [6.39, 8.77, 5.53], [8.73, 8.97, 1.31], [0.37, 11.4, 0.42], [9.0, 8.7, 10.34], [11.27, 5.82, 4.15], [4.79, 2.82, 1.05], [7.36, 10.63, 2.69], [3.23, 8.62, 9.52], [0.17, 1.18, 2.6], [2.08, 10.82, 10.24], [11.05, 7.66, 9.04], [5.64, 7.76, 10.21], [0.7, 3.81, 5.32], [7.82, 5.79, 9.98], [8.6, 4.3, 0.29], [10.76, 5.69, 0.61], [11.35, 8.09, 11.55], [7.95, 7.4, 6.99], [2.7, 1.69, 8.83], [6.63, 0.55, 8.43], [3.41, 0.87, 6.46], [2.85, 3.42, 6.84], [1.04, 6.01, 10.63], [7.61, 6.78, 0.64], [2.11, 5.89, 4.44], [5.9, 2.39, 10.29], [10.96, 3.05, 0.77], [1.31, 3.68, 9.78], [11.37, 10.06, 5.38], [8.8, 5.66, 4.99], [3.4, 7.36, 2.7]], "Si": [[2.93, 6.6, 1.37], [9.94, 9.33, 5.29], [1.26, 3.77, 6.81], [5.27, 3.39, 11.35], [0.85, 4.89, 4.12], [0.91, 9.95, 4.38], [4.06, 7.4, 10.22], [10.04, 4.29, 1.07], [6.29, 2.09, 8.71], [4.9, 9.12, 5.03], [9.76, 5.6, 3.66], [6.14, 10.85, 8.94], [0.22, 6.66, 0.19], [7.43, 8.95, 6.73], [7.56, 5.39, 11.52], [6.22, 9.44, 2.48], [0.56, 11.29, 10.58], [9.19, 6.65, 6.22], [3.51, 2.1, 7.48], [8.17, 7.57, 1.97], [3.01, 11.06, 6.31], [10.61, 8.71, 10.21], [2.69, 7.37, 4.16], [1.17, 2.2, 9.12], [8.9, 10.2, 2.43], [11.58, 11.53, 1.95], [3.3, 3.5, 0.94], [3.05, 10.17, 9.13]], "Zr": [[7.1, 8.82, 11.08], [11.55, 5.76, 8.87], [8.64, 4.62, 8.66]]}}, "density": {"method": "The volume that VASP's r²SCAN+rVV10 gave after the learned potential's quench.", "known_error": "It was 4% from the measured density (root mean square) in 45 oxide glasses and dense films.", "caution": "Some of these results are doubtful; see the notes after them.", "g_per_cm3": 2.2, "notes_on_the_results": {"caution": ["In this cell, 13% of the volume lies over 2.2 Å from any atom, where silica's cells have under 10%. Such holes can put the density, the conductivity and the dielectric constants far under a dense film's."]}}, "thermal_conductivity": {"method": "Calculated by the harmonic theory of Allen and Feldman, in r²SCAN+rVV10 without spin, by our plane-wave PAW DFT code. That relaxed the cell's atoms again at its volume, to 0.003 eV/Å, and found its force constants by perturbation theory, at 500 eV and Γ. They were interpolated to 4×4×4 wavevectors, with the long-ranged forces of the Born charges. A mode's diffusivity sums its couplings to the others by the heat flux, and we gave that sum's delta function a Gaussian's standard deviation of 1.5 meV, which is four spacings of the lower half of the modes. The modes have Bose–Einstein statistics, and the structure is frozen at every temperature. Anharmonicity, the long free paths of sound waves, any electrons' heat and a film's interfaces are left out.", "known_error": "It usually reads low, and it failed its check on films. For about 55 bulk oxide glasses at room temperature, it gave a median 0.8 of the measured value, and 0.65 to 1.1 for eight in ten. About a quarter of those were measured as diffusivities, which we multiplied by our own heat capacities. For 19 oxide and nitride films the median was 0.8 too, but that range was 0.5 to 1.6, and it predicted the changes between one laboratory's films no better than assuming none. In–Zn and In–Ga–Zn oxides read 0.45 to 0.75, and no oxide of Hf or Zr could be checked. Other temperatures are nearly unchecked, and the cold values can be much lower still, as Si₃N₄'s was at 100 K.", "at_300_k_w_per_m_k": 0.709, "along_x_y_and_z_at_300_k_w_per_m_k": [0.758, 0.709, 0.661], "by_temperature_w_per_m_k": {"100 K": 0.364, "150 K": 0.496, "200 K": 0.589, "250 K": 0.657, "300 K": 0.709, "400 K": 0.781, "500 K": 0.826, "600 K": 0.856}}, "dielectric_response": {"method": "Perturbation theory in r²SCAN+rVV10 by our DFT code, on a shifted 2×2×2 mesh, with the ions' part from the harmonic modes at Γ. One soft mode can dominate that part in a cell.", "known_error": "These weren't themselves checked against measurements. In 356 oxide cells both constants were a median 2% above those of a method in VASP, whose static constant erred by about 25% against measured oxides. That one was 1.6 to 1.8 times too high for five of nine films with much La or Zr, and only 0.4 to 0.6 of the four highest measured constants, those of Nb₂O₅, SrTa₂O₆, LaLuO₃ and a bismuth borate.", "electronic_dielectric_constant": 2.14, "static_dielectric_constant": 4.1, "mean_born_charges_e": {"Al": 2.62, "O": -1.63, "Si": 3.18, "Zr": 3.95}}, "run_times": ["r²SCAN+rVV10 relaxation, perturbation theory with a field and Allen–Feldman sums in our DFT code (98 atoms): 844 s on 16 vCPUs (AMD EPYC)."]}